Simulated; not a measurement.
{"formula": "TiZnSn", "space_group": "Cmmm", "property": "relaxed structure and formation energy", "method": {"name": "r²SCAN", "program": "dft", "known_error": "On alloys and other crystals with few anions or none in our tests, it missed measured formation enthalpies by 0.05 eV per atom and volumes by 1.5% on average. Its competing phases and elements may have used any of our builds. Put on one zero, their energies agreed within 0.13 meV per atom in nine of ten, but about one magnetic run in fifty ended in another state."}, "notes": ["A learned potential took the relaxation's first steps, and DFT finished it. No distortion of lower symmetry was looked for, except any that an order of spins or orbitals brings, so the crystal may be unstable against one.", "The values with spin–orbit coupling rest on a further run, with no atom moved. All the others leave it out.", "The hull is built from a list of measured and predicted phases of these elements, in the same method. Most of those were relaxed by a learned potential and then loosely by DFT, which in a few left the potential's cell as it was.", "In our tests the cohesive energies of 22 transition metals missed by 0.4 eV per atom on average, and a compound carries its elements' errors in proportion.", "The states at the Fermi level are averaged over about 0.1 eV.", "A label such as Zn1 counts that element's sites, in the structure's order.", "The formation energy is relative to ω-Ti (lower in r²SCAN than its usual form), hcp Zn and grey Sn.", "Our list of phases has no other structure of this formula, so none was compared.", "r²SCAN puts grey tin, the reference for Sn, about 0.1 eV per atom too far below white tin, the metal (against the real difference in Mehl et al., arXiv:2010.07168). So a metal's formation energy can be about 0.1 eV too high for each Sn atom, as our fit to measured intermetallics also finds, with a wide scatter. That changes its energy above the hull only where elemental Sn is a competing phase."], "values": {"formation_energy_eV_per_atom": -0.224, "energy_above_hull_meV_per_atom": 62, "cohesive_energy_eV_per_atom": 3.36, "band_gap_eV": 0.0, "states_at_fermi_level_per_eV_per_atom": 0.51, "unenhanced_sommerfeld_coefficient_mJ_per_K2_per_mol_of_atoms": 1.2, "density_g_per_cm3": 7.3, "volume_Å3_per_atom": 17.58, "magnetic_order": "none", "formation_energy_with_spin_orbit_eV_per_atom": -0.223, "band_gap_with_spin_orbit_eV": 0.0, "states_at_fermi_level_with_spin_orbit_per_eV_per_atom": 0.51, "dimensions_of_bonding": 3, "is_polar": false, "nearest_neighbours_Å": {"Ti–Zn": 2.81, "Ti–Sn": 2.86}, "neighbours": {"Ti": "4 Zn (2 at 2.81 and 2 at 2.82 Å), 6 Sn (4 at 2.86 and 2 at 3.14 Å) and 2 Ti at 3.26 Å [cuboctahedron]", "Zn1": "4 Ti at 2.81 Å, 4 Zn at 2.85 Å and 4 Sn at 2.93 Å [cuboctahedron]", "Zn2": "4 Ti at 2.82 Å, 4 Zn at 2.85 Å and 4 Sn at 2.92 Å [cuboctahedron]", "Sn": "6 Ti (4 at 2.86 and 2 at 3.14 Å), 4 Zn (2 at 2.92 and 2 at 2.93 Å) and 2 Sn at 3.02 Å [cuboctahedron]"}, "lowest_mixture_of_other_formulas": [{"formula": "Ti2Zn5Sn", "space_group": "Pbam", "share_of_atoms": 0.52, "formation_energy_eV_per_atom": -0.253, "structure_is_by_analogy": true}, {"formula": "Ti2Sn3", "space_group": "Cmce", "share_of_atoms": 0.406, "formation_energy_eV_per_atom": -0.303, "structure_is_from": "the Materials Project"}, {"formula": "Ti5ZnSn3", "space_group": "P6_3/mcm", "share_of_atoms": 0.073, "formation_energy_eV_per_atom": -0.424, "structure_is_by_analogy": true}], "energy_above_that_mixture_meV_per_atom": 62}, "structure": {"cell": {"a": 4.023, "b": 12.971, "c": 4.043}, "sites": [["Ti", "4i", 0, 0.3488, 0], ["Zn", "2a", 0, 0, 0], ["Zn", "2c", 0.5, 0, 0.5], ["Sn", "4j", 0, 0.1633, 0.5]], "relaxed_in": "r²SCAN", "before_relaxation": {"source": "a calculated one from the Alexandria database", "space_group": "Cmmm", "cell": {"a": 4.058, "b": 13.115, "c": 4.055}, "sites": [["Ti", "4i", 0, 0.3494, 0], ["Zn", "2a", 0, 0, 0], ["Zn", "2c", 0.5, 0, 0.5], ["Sn", "4j", 0, 0.164, 0.5]]}}, "notes_on_the_results": {"notes": ["No lower state came from starting with parallel or opposed spins."]}, "run_times": {"relaxation_and_ground_state": ["The learned potential PET-MAD, first guess at the structure, which DFT may not use (6 atoms): 12 s on 4 vCPUs (AMD EPYC).", "r²SCAN single point, 10 runs: from 6 s (6 atoms, 288 k-points, light settings) to 19 s (12 atoms, 144 k-points, spin-polarised, light settings) on 4 vCPUs (AMD EPYC), summing to 2.1 min.", "r²SCAN single point (12 atoms, 144 k-points, spin-polarised, light settings): 6 s on 16 vCPUs (AMD EPYC).", "r²SCAN relaxation (6 atoms, 324 k-points, 7 steps): 20 s on 4 vCPUs (AMD EPYC).", "r²SCAN relaxation (6 atoms, 864 k-points, 5 steps): 9 s on 16 vCPUs (AMD EPYC).", "r²SCAN single point with band energies (6 atoms, 400 k-points, bands at 351 k-points): 6 s on 16 vCPUs (AMD EPYC).", "r²SCAN single point with density of states (6 atoms, 300 k-points, 2,400-point k-mesh for the density of states): 6 s on 16 vCPUs (AMD EPYC).", "r²SCAN+SOC single point with density of states (6 atoms, 300 k-points, 2,400-point k-mesh for the density of states): 28 s on 16 vCPUs (AMD EPYC).", "Together these used 25 vCPU-minutes."]}}